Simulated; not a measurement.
{"formula": "AuSn", "space_group": "P6_3/mmc", "property": "electron–phonon coupling and superconductivity", "method": {"name": "Harmonic phonons and their coupling to the electrons by linear response in r²SCAN, without spin–orbit coupling, and then the isotropic Eliashberg equations, with an assumed μ* of 0.13, the conventional value (arXiv:cond-mat/9604124), which we take at the phonons' root mean square energy", "program": "dft", "known_error": "In our tests on 39 superconductors it gave 0.3 to 5.5 times the measured transition temperature, and typically 1.3 times, on 20 its λ was typically 1.5 times the value inferred from experiment, and a few metals that hardly superconduct, or don't, got transitions of up to 12 K."}, "notes": ["The mesh of phonons stands for a supercell 11 Å wide. The electrons' smearing of 0.4 eV, with which the phonons were calculated, can hide a weak charge-density wave.", "Spin–orbit coupling is left out, which may matter with Au.", "Our own script gets the gap at 0 K, which is Δ and not 2Δ, from the isotropic transition by Mitrović's fit, the coherence length from that gap, and the penetration depth from λ and the plasma energy, as means over directions for a crystal without defects."], "caution": "Some of these results are doubtful; see the notes after them.", "structure": {"cell": {"a": 4.355, "c": 5.602}, "sites": [["Au", "2a", 0, 0, 0], ["Sn", "2c", "1/3", "2/3", 0.25]], "relaxed_in": "r²SCAN", "starting_structure": "a measured one from the Crystallography Open Database"}, "values": {"electron_phonon_coupling_lambda": 0.55, "lambda_by_the_element_that_moves": {"Au": 0.32, "Sn": 0.22}, "three_lowest_branches_share_of_lambda_percent": 53, "most_strongly_coupled_share_of_the_zone_that_gives_half_of_lambda_percent": 42, "superconducting_temperature_K": 0.74, "superconducting_temperature_at_other_mu_star_K": {"0.10": 1.2, "0.16": 0.42}, "superconducting_temperature_anisotropic_K": 0.83, "superconducting_temperature_by_mcmillans_formula_K": 0.85, "superconducting_temperature_by_allen_and_dynes_formula_K": 0.87, "superconducting_gap_meV": 0.11, "london_penetration_depth_nm": 33, "coherence_length_nm": 1500, "sommerfeld_coefficient_with_phonon_enhancement_mJ_per_K2_per_mol_of_formula_units": 2.4, "states_of_both_spins_at_fermi_level_per_eV_per_atom": 0.32, "plasma_energy_eV": 7.4, "root_mean_square_fermi_speed_1e6_m_per_s": 1.23, "coupling_weighted_logarithmic_mean_phonon_energy_meV": 6.7, "coupling_weighted_root_mean_square_phonon_energy_meV": 8.8, "lambda_times_mean_square_phonon_energy_meV2": 42, "phonon_energy_below_which_half_of_lambda_lies_meV": 5.6, "highest_phonon_energy_meV": 21}, "measured": ["Measured: superconducting temperature 1.25 K (B8_1)."], "ground_state": {"method": "r²SCAN", "program": "dft", "energy_above_hull_meV_per_atom": 0, "magnetic_order": "none"}, "notes_on_the_results": {"notes": ["The anisotropic transition temperature is from equations that let the gap vary over the Fermi surface, and follow the density of states away from the Fermi level. At a quarter of that temperature, the middle 90% of the states at the Fermi level have gaps of 0.078 to 0.154 meV, a spread of 64% of their mean. With a transition under 1 K, that spread is unsure, and isn't among the values.", "With an eighth of the points on the mesh for the Fermi surface, λ comes out 4% higher, and the transition 0.1 K higher. The full mesh's density of states is within 3% of the converged one. The phonons' own mesh wasn't refined. The phonons were calculated directly at only some of the wavevectors that would double the primitive cell, so an instability there could be missed. They are only interpolated at q = (0.5, 0, 0) and q = (0.5, 0, 0.5) in the reciprocal axes of the cell that is given."]}, "run_times": {"this_property": ["r²SCAN single point (4 atoms, 108 k-points): 2 s on 4 vCPUs (AMD EPYC).", "r²SCAN relaxation (4 atoms, 567 k-points, 6 steps): 15 s on 4 vCPUs (Intel Xeon 6975P-C).", "r²SCAN relaxation (4 atoms, 2,700 k-points, 5 steps): 12 s on 16 vCPUs (AMD EPYC).", "r²SCAN DFPT electron–phonon coupling with its ground state, Boltzmann resistivity and Eliashberg equations (4 atoms, 486 k-points, 18-point q-mesh, 9,216-point fine k- and q-mesh): 14 min on 16 vCPUs (AMD EPYC).", "Together these used 3.7 vCPU-hours."]}}